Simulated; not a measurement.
{"formula": "Y3InO6", "space_group": "R-3", "property": "quasiparticle band gap", "method": {"name": "G₀W₀ from r²SCAN, without phonons or spin–orbit coupling, but for the values that name the coupling", "program": "dft", "known_error": "In our tests on 25 oxides such as SnO₂, CaO and LaAlO₃, G₀W₀ from r²SCAN missed 12 measured band gaps by 0.4 eV on average, either way, and lay 0.3 above 13 edges of absorption."}, "notes": ["For the gap with spin–orbit coupling, each band edge is moved as the coupling moves it in r²SCAN.", "Excitons absorb light below this gap: by some tens of meV in a covalent semiconductor, by up to several tenths of an eV in an oxide, and by 1 to 4 eV where molecular ions or separate groups, such as NO₂⁻ or VO₄³⁻, hold them.", "The DFT code gives the quasiparticle levels, and our own scripts extrapolate them in plane waves and k-points and interpolate them onto a denser mesh of k-points.", "Coordinates of k are in the reciprocal axes of the conventional cell."], "caution": "Some of these results are doubtful; see the notes after them.", "structure": {"cell": {"a": 9.52, "c": 11.063}, "sites": [["Y", "18f", 0.0407, 0.2665, 0.2065], ["In", "3a", 0, 0, 0], ["In", "3b", 0, 0, 0.5], ["O", "18f", 0.0267, 0.2136, 0.4028], ["O", "18f", 0.028, 0.1872, 0.8752]], "relaxed_in": "r²SCAN", "starting_structure": "a calculated one from the Alexandria database"}, "values": {"band_gap_eV": 5.71, "gap_type": "indirect", "valence_top_at": "zone-boundary point k = (0, 1, 0.5)", "conduction_bottom_at": "Γ", "least_direct_gap_eV": 5.88, "least_direct_gap_at": "Γ", "numerical_error_eV": 0.08, "quasiparticle_weight_at_valence_top": 0.78, "quasiparticle_weight_at_conduction_bottom": 0.84, "gap_between_the_same_states_in_r²SCAN_eV": 4.23, "gap_between_the_same_states_with_bare_exchange_eV": 13.2, "band_gap_with_spin_orbit_eV": 5.7, "least_direct_gap_with_spin_orbit_eV": 5.87}, "measured": ["Measured on Y1.5In0.5O3 (alloy, Ia-3): band gap 4.7 eV (film, UV-vis transmission)."], "ground_state": {"method": "r²SCAN", "program": "dft", "energy_above_hull_meV_per_atom": 9, "band_gap_eV": 4.23, "magnetic_order": "none"}, "notes_on_the_results": {"notes": ["In r²SCAN the valence-band top is at the zone-boundary point k = (0.5, 0.5, 0), where G₀W₀'s band is too near its own top to tell which is higher.", "On 16 k-points, with the screening and the empty bands cut off at 100 eV, G₀W₀'s gap is an unconverged 5.23 eV. Extrapolating the mesh, from 8 and 16 points, changes that by −0.01 eV. Extrapolating the basis, by runs with harder PAW files and cutoffs of up to 260 eV on a coarser mesh, and by a remainder that is fitted to higher cutoffs in small cells, changes it by +0.49 eV. The numerical error is about ±0.08 eV, mostly from the basis.", "Spin–orbit coupling changes r²SCAN's gap by under 0.02 eV.", "The remaining notes are on the crystal's structure and ground state.", "Learned potentials relaxed some other structures of this formula and put them higher, and DFT didn't calculate them, so one may still be lower."]}, "run_times": {"this_property": ["G₀W₀@r²SCAN quasiparticle energies with their ground state, 3 runs (20 atoms): from 21 s (4 k-points, 739 bands, 100 eV screening cutoff) to 43 s (4 k-points, 797 bands, 105 eV screening cutoff) on 4 vCPUs (AMD EPYC), summing to 1.8 min.", "G₀W₀@r²SCAN quasiparticle energies with their ground state, 2 runs (20 atoms): 15 s (16 k-points, 739 bands, 100 eV screening cutoff) and 24 s (4 k-points, 1,483 bands, 165 eV screening cutoff) on 16 vCPUs (AMD EPYC).", "G₀W₀@r²SCAN quasiparticle energies with their ground state (20 atoms, 4 k-points, 2,846 bands, 260 eV screening cutoff): 32 s on 60 vCPUs (Intel Xeon).", "r²SCAN single point with band energies (20 atoms, 32 k-points, bands at 1 k-point): 9 s on 4 vCPUs (Intel Xeon 6975P-C).", "r²SCAN+SOC single point with band energies (20 atoms, 32 k-points, with a search for the band edges over many further k-points): 12 s on 16 vCPUs (AMD EPYC).", "Together these used 53 vCPU-minutes."]}}